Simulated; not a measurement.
{"material": "amorphous Sr₀.₉La₀.₁O₀.₉N₀.₁ on GaN", "family": "amorphous insulators on GaN and silicon carbide", "design": {"channel": "GaN", "host": "Sr", "guest": "La", "share": 0.1, "nitrogen": 0.1}, "what": "one cell of amorphous Sr₀.₉La₀.₁O₀.₉N₀.₁", "formula": "La5Sr45N5O45", "method": "Quenched from the melt with the learned potential PET-MAD, which also gave the vibrations, and relaxed with its cell in r²SCAN (our DFT code). The gap with vibrations is from one snapshot, so its difference from the gap at rest is noisy. A gap is at Γ. It passes over one filled level for every 20 anions, and up to as many empty ones that are spread over fewer than ten atoms. The optical permittivity is from r²SCAN in VASP.", "check_against_measurements": {"summary": "Barriers for holes were compared with 18 photoemission values from three groups, mostly of simple oxides on GaN. A change of insulator within one group's values was 0.63 eV off, against 1.03 eV for predicting no change, but among the metal oxides alone it was hardly better than predicting no change. Barriers for electrons failed the same check (1.6 eV off, no better than no change), and oxynitrides, the interface's own dipole and the other properties are unchecked.", "properties": {"barrier for holes": {"bar": "missed, with an error in a change of 0.63 eV, where 0.5 was allowed and predicting no change gives 1.03", "least_change_taken_as_resolved": "0.65 eV"}}, "failed": {"barrier for electrons": "an error in a change of 1.63 eV, against a bar of 0.50 and 1.60 for predicting no change"}}, "caveats": ["By our own rule, a cell is partly crystallised if its cations' strongest Bragg peak is over half a perfect crystal's. Glassy ones have 0.15 to 0.4 of it, and some lie between.", "The hybrid's gaps of these glasses can miss those of real films by about 2 eV either way. Silica's is 9.9 eV against a measured 8.9 (Afanas'ev and Stesmans, 2000), and MgO's barriers on GaN are 2.3 eV for holes and 0.1 for electrons, against a measured 1.2 and 2.8 (Supardan and colleagues, 2019)."], "caution": "Some of these results are doubtful; see the notes after them.", "quench_ps": 13.8, "partly_crystallised": false, "gap_ev": {"r2scan": 1.064, "hse06": 1.729, "dielectric_dependent_pbe0": 2.546, "dielectric_dependent_pbe0_with_vibrations": 2.432}, "cations": {"La": {"anions_around": 5.0, "median_bond_angstrom": 2.433}, "Sr": {"anions_around": 5.0, "median_bond_angstrom": 2.529}}, "largest_force_left_ev_angstrom": 0.055, "structure_from_learned_potential": {"lattice_angstrom": [[12.852, 0.0, 0.0], [0.0, 12.852, 0.0], [0.0, 0.0, 12.852]], "sites_fractional": [["Sr", 0.1623, 0.2435, 0.8025], ["Sr", 0.3094, 0.8198, 0.9018], ["N", 0.4871, 0.0851, 0.197], ["O", 0.1259, 0.8324, 0.3913], ["Sr", 0.5939, 0.2392, 0.1065], ["Sr", 0.7256, 0.3533, 0.5893], ["N", 0.816, 0.1856, 0.701], ["Sr", 0.7031, 0.19, 0.864], ["O", 0.1197, 0.645, 0.638], ["O", 0.5515, 0.4571, 0.5648], ["Sr", 0.008, 0.9721, 0.3166], ["O", 0.5057, 0.7014, 0.5895], ["Sr", 0.8284, 0.9697, 0.1049], ["O", 0.477, 0.6374, 0.0546], ["O", 0.7518, 0.4839, 0.4542], ["Sr", 0.591, 0.3801, 0.3774], ["Sr", 0.6358, 0.457, 0.8632], ["Sr", 0.3963, 0.2752, 0.8901], ["O", 0.6633, 0.7143, 0.7932], ["Sr", 0.2553, 0.0552, 0.6233], ["O", 0.146, 0.7414, 0.8717], ["O", 0.79, 0.7537, 0.5571], ["Sr", 0.4549, 0.037, 0.7778], ["La", 0.3935, 0.5237, 0.9429], ["N", 0.3861, 0.7772, 0.3628], ["O", 0.9723, 0.3631, 0.161], ["Sr", 0.4853, 0.8792, 0.5142], ["O", 0.7144, 0.3288, 0.2224], ["O", 0.5915, 0.9536, 0.6728], ["Sr", 0.7944, 0.1777, 0.3355], ["Sr", 0.6723, 0.6048, 0.5996], ["O", 0.9266, 0.7735, 0.769], ["Sr", 0.5608, 0.0113, 0.0267], ["N", 0.4745, 0.5126, 0.2723], ["N", 0.9792, 0.5441, 0.9258], ["O", 0.5177, 0.3905, 0.006], ["Sr", 0.1258, 0.4747, 0.5494], ["O", 0.6646, 0.8602, 0.117], ["O", 0.2101, 0.6117, 0.3026], ["Sr", 0.7599, 0.8488, 0.7099], ["Sr", 0.1344, 0.3583, 0.0476], ["Sr", 0.4038, 0.5646, 0.6723], ["La", 0.2397, 0.7008, 0.4464], ["O", 0.4824, 0.8915, 0.9111], ["O", 0.9998, 0.2194, 0.9289], ["O", 0.417, 0.2962, 0.4156], ["Sr", 0.0296, 0.6823, 0.2938], ["O", 0.236, 0.1947, 0.9858], ["Sr", 0.4988, 0.794, 0.7469], ["Sr", 0.9302, 0.6395, 0.5924], ["O", 0.3035, 0.9051, 0.73], ["O", 0.9968, 0.5602, 0.437], ["Sr", 0.4923, 0.1317, 0.3922], ["Sr", 0.8626, 0.236, 0.0731], ["O", 0.5291, 0.1514, 0.9031], ["O", 0.8721, 0.0359, 0.4551], ["Sr", 0.0618, 0.2363, 0.2764], ["Sr", 0.5412, 0.9075, 0.2562], ["La", 0.8758, 0.4868, 0.0614], ["O", 0.7355, 0.6118, 0.024], ["O", 0.2139, 0.3168, 0.2099], ["Sr", 0.7903, 0.8734, 0.4176], ["La", 0.8831, 0.4485, 0.3461], ["O", 0.8889, 0.836, 0.2525], ["O", 0.7274, 0.1107, 0.0306], ["Sr", 0.3679, 0.6592, 0.2056], ["O", 0.9684, 0.9569, 0.975], ["Sr", 0.8208, 0.6273, 0.8406], ["Sr", 0.3116, 0.423, 0.3264], ["O", 0.887, 0.5838, 0.2153], ["Sr", 0.9589, 0.1649, 0.5658], ["O", 0.3626, 0.0189, 0.4742], ["O", 0.6583, 0.2186, 0.4655], ["Sr", 0.9125, 0.3622, 0.8047], ["Sr", 0.3101, 0.1671, 0.1604], ["O", 0.0807, 0.4038, 0.7173], ["O", 0.6247, 0.9563, 0.4118], ["Sr", 0.0867, 0.0812, 0.0499], ["O", 0.3799, 0.6623, 0.8304], ["Sr", 0.9903, 0.7751, 0.9462], ["O", 0.3375, 0.1946, 0.7192], ["O", 0.7806, 0.4909, 0.7203], ["O", 0.7729, 0.357, 0.9439], ["O", 0.2351, 0.4433, 0.9155], ["O", 0.9275, 0.1071, 0.1987], ["Sr", 0.7618, 0.7141, 0.1892], ["Sr", 0.9491, 0.073, 0.8201], ["Sr", 0.4803, 0.5991, 0.437], ["Sr", 0.1184, 0.817, 0.708], ["O", 0.0838, 0.0986, 0.6953], ["La", 0.1266, 0.5575, 0.8214], ["Sr", 0.5982, 0.7485, 0.976], ["O", 0.306, 0.5167, 0.5146], ["O", 0.4599, 0.4337, 0.7928], ["Sr", 0.5939, 0.5011, 0.133], ["Sr", 0.2741, 0.9439, 0.3327], ["Sr", 0.7008, 0.0731, 0.5689], ["O", 0.1613, 0.0622, 0.2298], ["Sr", 0.4126, 0.3335, 0.5923], ["O", 0.9401, 0.2852, 0.4161]]}, "structure_after_r2scan": {"lattice_angstrom": [[12.665, -0.14, 0.745], [-0.14, 12.65, 0.579], [0.745, 0.579, 12.759]], "sites_fractional": [["Sr", 0.1438, 0.2146, 0.8016], ["Sr", 0.2983, 0.8208, 0.8899], ["N", 0.4437, 0.0649, 0.2013], ["O", 0.108, 0.8001, 0.3456], ["Sr", 0.5608, 0.2154, 0.1119], ["Sr", 0.7652, 0.3556, 0.5778], ["N", 0.8033, 0.1805, 0.7191], ["Sr", 0.6824, 0.2216, 0.8731], ["O", 0.0787, 0.6476, 0.6602], ["O", 0.5606, 0.4678, 0.561], ["Sr", 0.9831, 0.9561, 0.3365], ["O", 0.5233, 0.7, 0.5923], ["Sr", 0.7925, 0.9606, 0.149], ["O", 0.5297, 0.6035, 0.0095], ["O", 0.801, 0.5244, 0.4298], ["Sr", 0.6223, 0.4053, 0.3737], ["Sr", 0.6622, 0.5107, 0.8584], ["Sr", 0.378, 0.2716, 0.8766], ["O", 0.6914, 0.6978, 0.7868], ["Sr", 0.2572, 0.0702, 0.6238], ["O", 0.1249, 0.7536, 0.8846], ["O", 0.8302, 0.7454, 0.5733], ["Sr", 0.4645, 0.03, 0.7782], ["La", 0.3854, 0.5105, 0.9657], ["N", 0.3895, 0.7864, 0.3766], ["O", 0.9479, 0.3581, 0.1646], ["Sr", 0.4387, 0.8759, 0.5485], ["O", 0.6724, 0.2827, 0.2324], ["O", 0.5937, 0.9339, 0.6609], ["Sr", 0.7701, 0.165, 0.3558], ["Sr", 0.6936, 0.6026, 0.5905], ["O", 0.9122, 0.8421, 0.8065], ["Sr", 0.5384, 0.9928, 0.0313], ["N", 0.5821, 0.5751, 0.2664], ["N", 0.9909, 0.5169, 0.8985], ["O", 0.4336, 0.3653, 0.096], ["Sr", 0.1134, 0.4803, 0.567], ["O", 0.6301, 0.8406, 0.1362], ["O", 0.2885, 0.6135, 0.2429], ["Sr", 0.7777, 0.8642, 0.6989], ["Sr", 0.1115, 0.3501, 0.0241], ["Sr", 0.4131, 0.5429, 0.6841], ["La", 0.2397, 0.6849, 0.4157], ["O", 0.481, 0.8764, 0.9105], ["O", 0.9815, 0.2107, 0.9394], ["O", 0.4328, 0.3299, 0.3912], ["Sr", 0.1128, 0.6633, 0.2134], ["O", 0.2144, 0.1882, 0.982], ["Sr", 0.5206, 0.764, 0.763], ["Sr", 0.936, 0.6937, 0.4258], ["O", 0.3209, 0.9139, 0.716], ["O", 0.0682, 0.5517, 0.3893], ["Sr", 0.491, 0.1506, 0.3751], ["Sr", 0.8313, 0.2335, 0.0895], ["O", 0.5103, 0.1468, 0.9109], ["O", 0.857, 0.0181, 0.4955], ["Sr", 0.0396, 0.2248, 0.2834], ["Sr", 0.5373, 0.9166, 0.2865], ["La", 0.8785, 0.4997, 0.0489], ["O", 0.7839, 0.6504, 0.0322], ["O", 0.1851, 0.3306, 0.199], ["Sr", 0.7336, 0.8791, 0.4612], ["La", 0.9345, 0.4524, 0.3263], ["O", 0.8378, 0.8291, 0.3102], ["O", 0.7123, 0.1, 0.0273], ["Sr", 0.462, 0.6955, 0.1846], ["O", 0.943, 0.9418, 0.0253], ["Sr", 0.8936, 0.641, 0.7425], ["Sr", 0.3272, 0.4207, 0.2687], ["O", 0.9389, 0.6017, 0.1916], ["Sr", 0.9646, 0.1665, 0.5941], ["O", 0.3536, 0.0293, 0.4669], ["O", 0.6293, 0.2404, 0.5039], ["Sr", 0.9144, 0.3556, 0.8063], ["Sr", 0.2938, 0.1858, 0.1441], ["O", 0.0555, 0.3197, 0.6711], ["O", 0.6356, 0.0185, 0.3901], ["Sr", 0.061, 0.0726, 0.07], ["O", 0.3504, 0.6524, 0.8347], ["Sr", 0.951, 0.7677, 0.9761], ["O", 0.3485, 0.1911, 0.7162], ["O", 0.793, 0.4782, 0.7112], ["O", 0.7432, 0.3783, 0.9775], ["O", 0.2434, 0.4314, 0.8834], ["O", 0.9045, 0.0994, 0.2176], ["Sr", 0.7519, 0.6825, 0.2248], ["Sr", 0.9089, 0.0463, 0.8588], ["Sr", 0.4804, 0.607, 0.4415], ["Sr", 0.0889, 0.8551, 0.7218], ["O", 0.0752, 0.0549, 0.7185], ["La", 0.1533, 0.588, 0.8171], ["Sr", 0.649, 0.753, 0.9709], ["O", 0.2984, 0.5441, 0.5384], ["O", 0.4898, 0.4417, 0.8344], ["Sr", 0.6032, 0.4635, 0.1205], ["Sr", 0.2785, 0.9613, 0.321], ["Sr", 0.6962, 0.0912, 0.5942], ["O", 0.141, 0.0686, 0.2437], ["Sr", 0.4567, 0.3098, 0.5715], ["O", 0.9077, 0.2848, 0.4333]]}, "notes_on_the_results": {"known_limit": "Against 12 measured cases on GaN and SiC, ten of this method's conduction edges were within about 0.8 eV, as often high as low. MgO's was about 3 eV too low, and that of an oxide of Al and Ti 1.5 eV too high. So a change in the barrier for electrons between insulators was no better than predicting none. "}, "run_times": ["r²SCAN and HSE06 on the channel's crystal in our DFT code (4 atoms): 11 s on 16 vCPUs (Intel Xeon).", "melt, quench and vibrations of the glass with PET-MAD, 6 runs (100 atoms): 1,934 to 2,288 s each on 4 vCPUs (AMD EPYC).", "r²SCAN relaxation of the glass in our DFT code, 5 runs (100 atoms): 324 to 1,024 s each on 16 vCPUs (Intel Xeon).", "levels of the glass in our DFT code, once with HSE06 and twice with dielectric-dependent PBE0, 5 runs (100 atoms): 386 to 918 s each on 16 vCPUs (AMD EPYC, Intel Xeon).", "r²SCAN relaxation of the glass in our DFT code, with no result: 416 s on 16 vCPUs (Intel Xeon).", "melt and quench of the insulator on the channel with PET-MAD, 10 runs (282 atoms): 1,348 to 2,188 s each on 16 vCPUs (AMD EPYC).", "r²SCAN relaxation of the stack in our DFT code, 10 runs (372 atoms): 575 to 3,133 s each on 16 vCPUs (Intel Xeon)."]}